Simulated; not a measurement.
{"formula": "CH2ClF", "space_group": "P2_1", "property": "Bader charges", "method": {"name": "r²SCAN+rVV10, with Bader's analysis of the density", "program": "our DFT code", "known_error": "In our tests on over 100 crystals, our DFT code's and VASP's mean charges of an element differed by 0.01 e in the median, and by about 0.3 e at most, in perchlorates, where our DFT code's match a calculation with all the electrons."}, "notes": ["A Bader charge is not an oxidation state: in a salt it's usually smaller, and in an alloy it also counts how the atoms share the space.", "Our own script averages the atoms' charges, and gives any maximum of the density on a bond between two like atoms of a non-metal or metalloid to those atoms.", "The remaining notes are on the crystal's structure and ground state.", "In a crystal of molecules, the gap in r²SCAN+rVV10 was typically 35 to 45% narrower than by G₀W₀ in our tests."], "structure": {"cell": {"a": 4.968, "b": 4.024, "c": 6.625, "beta": 108.79}, "sites": [["C", "2a", 0.1478, 0, 0.3097], ["H", "2a", 0.0772, 0.4475, 0.7636], ["H", "2a", 0.1962, 0.2617, 0.3418], ["Cl", "2a", 0.3272, 0.8629, 0.1311], ["F", "2a", 0.2484, 0.825, 0.4969]], "relaxed_in": "r²SCAN+rVV10", "starting_structure": "a measured one from the Crystallography Open Database"}, "values": {"mean_charges_e": {"C": 0.69, "H": 0.13, "Cl": -0.26, "F": -0.68}, "mean_basin_volumes_Å3": {"C": 7.4, "H": 5.7, "Cl": 28.9, "F": 15.0}}, "ground_state": {"method": "r²SCAN+rVV10", "program": "our DFT code", "energy_above_hull_meV_per_atom": 229, "magnetic_order": "none"}, "notes_on_the_results": {"notes": ["The remaining notes are on the crystal's structure and ground state.", "Its volume ends 6% smaller than in the measured structure from which it began. The calculation leaves out thermal and zero-point expansion."]}, "run_times": {"this_property": ["Our DFT code, r²SCAN+rVV10 single point with Bader charges (10 atoms, 288 k-points): 20 s on 4 vCPUs (Intel Xeon)."]}}